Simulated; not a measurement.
{"film": "amorphous In–Ga–Zn oxide (In:Ga:Zn = 3:1:2)", "defect": "one added H", "method": "Plane-wave PAW DFT in VASP 6.6.1, with the potentials In_d, Ga_d_GW, Zn, O and H, at 450 eV, in a periodic amorphous cell of about 72 metal atoms, made self-consistent at the one k-point (¼, ¼, ¼). Each run begins with a rough one in PBEsol, which in a charged cell gives a BRMIX warning, as it starts from neutral atoms. Every run is a single point at a structure that r²SCAN relaxed in our DFT code, in a cell that a learned potential had quenched. A defect's structure is a minimum from a search about one site. It needn't be the lowest there, nor its charge the stable one. The cell has one defect for about 100 O, and a uniform background cancels any charge. Its O are matched to the perfect film's by the least movement, which also names any vacant site, and a distance from the defect is from the nearest of that site and its H. r²SCAN and LAK are meta-GGAs, and HSE06 is a screened hybrid. A quadrupole coupling, as NMR sees it, is C_Q = eQV_zz/h, where V_zz is the largest principal value in size of the electric field gradient at the nucleus, with the atoms at rest and no spin. η is that tensor's asymmetry, from 0 to 1, and near 1 the sign of C_Q means little. Q is 2.85783 for ²H, −25.58 for ¹⁷O, 772 for ¹¹⁵In, 107 for ⁷¹Ga and 122 for ⁶⁷Zn, in mb (Pyykkö, Mol. Phys. 116, 1328, 2018), the last good to 8%. The cores are frozen, so their polarisation is left out. The atoms described are any H, any hydroxyl's O, the nearest metal to any H on metal and, where electrons are trapped, the nearby metal or pair of metals whose spheres gain most s electrons in r²SCAN. Beside an H, those must also match the metals that hold the electrons in our DFT code. If that leaves no O or no metal, the most changed one is added, which is that within 4 Å whose 1s level the defect moves most, up or down. In, Ga and Zn count as bonded to O within 2.65, 2.35 and 2.5 Å, and to H within 2.45, 2.2 and 2.25, and H to O within 1.3.", "film's_making": "The film is modelled by 7 cubic, periodic and stoichiometric cells of 168 atoms, with no surface and no hydrogen of their own. A learned potential cooled each from a melt, at 10 K/ps from 1,900 to 700 K, at no pressure. 1 more of this film's cells was dropped for beginning to crystallise. r²SCAN relaxed the cells to zero pressure, though a cube keeps a shear stress of about 1 GPa, and aged them: it put a vacancy (neutral, and +2) or a proton at each O, or a hydride beside each metal atom, relaxed, undid that and relaxed again, and kept any form that was over 0.04 eV lower with no O–O or metal–metal bond. A wider search can still find lower ones. A sputtered or ALD film isn't made so, and its structure may differ.", "known_errors": "Against PySCF's r²SCAN with all electrons in 11 small molecules, the gradients at In, Ga and Zn were on average 10 to 12% too small with the usual potentials, and 2 to 4% with semicore ones, which free the next s and p shells. With either they were about 4% too small at O, and 3% too large at H. In four cells of amorphous InGaZnO₄, semicore potentials raised In's by 10%, Ga's by 9% and Zn's by 4%. No value here is corrected for that. In five defects' cells with the usual potentials, a cutoff of 600 eV or four k-points moved an element's in r²SCAN by under 1% on average. No larger cell was tried, and no second code has repeated a film.", "lab_check": "Against seven measured couplings of Zn, Ga and O in crystalline oxides and hydroxides, r²SCAN's median miss was 20%, which misses our bar of 15%, LAK's 20% and HSE06's 18%. r²SCAN's were 20 to 26% too small at three Ga, 43% at the one Zn, and up to 17% too large at three O. With semicore potentials, which we tried afterwards, its median miss was 18%. We found none at In or H, or in a film.", "series": "Quadrupole couplings: added H atoms in amorphous In–Ga–Zn oxide (In:Ga:Zn = 3:1:2)", "cell": {"name": "cell 4, site 73", "atoms_with_no_defect": "In36 Ga12 Zn24 O96", "side_Å": 12.93, "film's_density_g/cm³": 6.19}, "charge": "+1", "hydrogen_is": "a hydroxyl", "atoms_within_4_Å_of_the_defect_or_described_below,_by_their_numbers_in_this_cell,_xyz_in_Å": "H 168: 0.00 0.00 0.00; O 142: 0.89 0.44 0.05; O 162: -1.26 -1.04 -0.11; Ga 37: -0.22 -2.08 -1.24; In 24: 0.30 2.57 -0.04; In 23: 2.09 -0.99 1.24; O 73: -1.73 2.01 -0.16; Zn 49: -2.69 0.19 -0.42; O 144: 0.64 -1.07 -2.52; In 18: 2.14 0.44 -1.76; O 146: 0.28 -1.01 2.62; O 165: 0.92 -2.76 0.06; In 16: -1.36 -2.05 1.73; O 138: 0.65 2.38 2.05; O 77: 1.08 2.35 -1.99; O 89: 3.25 -0.79 -0.47; O 97: -2.19 1.34 2.53; In 33: -0.31 1.12 3.53; O 130: 3.26 0.48 2.26", "about_this_form": ["The perfect film here is a lower form of the cell, to which the search for this defect led."], "nuclei": [{"nucleus": "²H of atom 168", "is": "a hydroxyl's H", "neighbours_(and_how_many_O_each_metal_has)": "nearest O at 0.999 and 1.64 Å; its O has In at 2.21 Å (6 O), In at 2.21 Å (5 O), In at 2.21 Å (6 O)", "C_Q_MHz": {"r²SCAN": 0.193, "LAK": 0.191, "HSE06": 0.193}, "η": {"r²SCAN": 0.06, "LAK": 0.06, "HSE06": 0.06}}, {"nucleus": "¹⁷O of atom 142", "is": "a hydroxyl's O", "neighbours_(and_how_many_O_each_metal_has)": "In at 2.21 Å (6 O), In at 2.21 Å (5 O), In at 2.21 Å (6 O); H at 0.999 Å", "from_the_defect_Å": 1.0, "in_the_perfect_film": "In at 2.06 Å (5 O), In at 2.08 Å (6 O), In at 2.10 Å (6 O)", "moved_from_there_Å": 0.15, "in_the_perfect_film_in_r²SCAN": {"C_Q_MHz": 3.6, "η": 0.74}, "C_Q_MHz": {"r²SCAN": -4.48, "LAK": -4.83, "HSE06": -4.44}, "η": {"r²SCAN": 0.67, "LAK": 0.57, "HSE06": 0.71}}, {"nucleus": "¹¹⁵In of atom 18", "is": "the most changed metal within 4 Å", "neighbours": "O at 2.08, 2.10, 2.20, 2.21, 2.26 and 2.38 Å; nearest metal Zn at 3.11 Å", "from_the_defect_Å": 2.81, "in_the_perfect_film": "O at 2.08, 2.08, 2.13, 2.26, 2.28 and 2.38 Å; nearest metal Zn at 3.12 Å", "moved_from_there_Å": 0.04, "in_the_perfect_film_in_r²SCAN": {"C_Q_MHz": -277, "η": 0.88}, "C_Q_MHz": {"r²SCAN": 213, "LAK": 211, "HSE06": 222}, "η": {"r²SCAN": 0.27, "LAK": 0.27, "HSE06": 0.27}}], "other_atoms_within_4_Å": {"columns": "the atom (and its neighbours), its distance from the defect in Å, C_Q in MHz in the perfect film in r²SCAN, the same here in r²SCAN, LAK and HSE06, and η here in r²SCAN", "rows": ["O 162 (InGaZn) 1.64 6.55 4.25 4.03 4.42 0.25", "Ga 37 (4 O) 2.43 19.7 -10.2 -10.1 -10.6 0.88", "In 24 (5 O) 2.58 126 165 164 -174 0.99", "In 23 (6 O) 2.63 -167 -138 -136 -146 0.47", "O 73 (In2GaZn) 2.66 -2.01 -2.28 -2.12 -2.42 0.63", "Zn 49 (4 O) 2.73 -20.7 21.0 21.3 21.4 0.89", "O 144 (InGa2) 2.81 4.59 4.86 4.42 5.15 0.29", "O 146 (In4) 2.82 3.14 2.80 2.70 2.89 0.54", "O 165 (InGaZn) 2.91 -2.79 -3.12 -3.00 -3.22 0.75", "In 16 (4 O) 3.01 -182 221 218 232 0.82", "O 138 (In4) 3.21 1.25 1.61 1.54 1.66 0.89", "O 77 (In3Zn) 3.26 2.75 3.11 2.90 3.33 0.79", "O 89 (In3) 3.38 5.42 5.78 5.32 6.09 0.44", "O 97 (In2Ga) 3.60 5.59 5.60 5.26 5.87 0.25", "In 33 (6 O) 3.72 245 260 259 273 0.34", "O 130 (In4) 3.99 3.16 3.34 2.98 3.56 0.16"]}, "run_times": ["r²SCAN ground state, with core levels and field gradients, in VASP, 2 runs (168 to 169 atoms): 460 to 818 s each on 16 vCPUs (AMD EPYC, Intel Xeon).", "LAK ground state, with core levels and field gradients, in VASP (169 atoms): 644 s on 16 vCPUs (AMD EPYC).", "HSE06 ground state, with core levels and field gradients, in VASP (169 atoms): 2,519 s on 16 vCPUs (Intel Xeon)."]}